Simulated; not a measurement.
{"material": "ScSb on GaN(0001)", "family": "contacts to nitride semiconductors", "design": {"semiconductor": "GaN", "face": "(0001)", "contact": "ScSb"}, "name": "ScSb on GaN(0001)", "semiconductor": "GaN", "semiconductor_face": "(0001)", "contact": "ScSb", "contact_structure": "relaxed from COD 1527139", "contact_space_group": "Fm-3m", "spin": "none, so any magnetic order is left out", "terminating_element": null, "segregated_element": null, "method": "Periodic cells of alternating semiconductor and contact, each with two interfaces and its own orientation of the contact, which takes the strain. The learned potential PET-MAD chose each cell's endings and arrangement. Our DFT code then relaxed all but the semiconductor's middle in r²SCAN (PAW, 480 eV). A barrier joins r²SCAN's Fermi level to the bulk's HSE06 band edges through the electrostatic potential in that middle, with spin–orbit coupling in the valence edge. It is the named face's, and the interface energy is the mean of that face's and the opposite one's. The interface energy is against the bulk semiconductor and the strained contact, whose strain energy is the learned potential's, at the chemical potentials given, which are in the middle of any range that is left free, and against the pure element for any added atoms. That with no reservoir has each cell at the potentials that favour it least, of those that the two crystals allow. A relaxation has settled once its forces are under 0.12 eV/Å and the next step promises under 0.03 eV, or once they are under 0.35 eV/Å and two steps have gained under 0.03 eV.", "check_against_measurements": {"summary": "This method failed its comparison with measurements on such contacts. Against published electron barriers of 13 contacts on GaN and AlN, it was 1.16 eV off (root mean square), though studies of n-type and p-type layers differ by more than that among themselves. Within one study, the difference between two contacts was 1.00 eV off, which is worse than the 0.42 eV of predicting none. AlGaN₂, BN, most compounds and interface energies are unchecked. That comparison came before the search was made to favour stoichiometric faces, and a rerun of most of its cases was still worse than predicting none. The calculated gaps of GaN and AlN are 3.15 and 5.61 eV, against a measured 3.43 (Liu et al., MRS Proceedings) and 6.02 (Physical Review B 82, 075208, 2010). So these values are this method's, and aren't known to be a real contact's.", "properties": {}}, "notes": ["with one cell, the barrier is that of the arrangement found, and another search could give a different one", "on this polar face the barrier is rough, as the potential's slope in the semiconductor's middle is followed in a straight line to the face", "every interface is clean and at 0 K; the search lets the outer 3 to 4 Å of each crystal mix, which for a reactive metal can take up most or all of the contact, as that may be only 11 Å thick", "the search is short and can miss the lowest arrangement, and the barriers have no image lowering or band bending", "the k-mesh is shifted to leave out the zone's centre, so states at a band's very edge aren't sampled; a negative barrier means that the Fermi level lies in the band, and its size is rough", "VASP supplied the band edges' small steps from the k-mesh to the true extrema, and the spin–orbit shift", "in choosing the cells, any more or less N than a stoichiometric face has was priced at whichever end of the semiconductor's range of chemical potentials favours it least", "the search could add or remove outer atoms, so the element that meets the contact needn't be the one that usually ends this face"], "electron_barrier_eV": 0.86, "hole_barrier_eV": 2.29, "hse06_band_gap_eV": 3.15, "interface_energy_J_per_m2": 0.18, "interface_energy_with_no_reservoir_J_per_m2": 1.26, "values_are": "means over the cells", "cells_without_a_result": 0, "barrier_standard_error_eV": 0.27, "barrier_standard_error_is": "from the 0.27 eV by which such a contact's cells usually scatter", "chemical_potentials_against_the_elements_eV": {"Ga": -0.65, "N": -0.65, "Sc": -1.14, "Sb": -1.14}, "cells": [{"contact_face": "(111)", "contact_strains_percent": [1.4, 1.4], "area_angstrom2": 61.6, "formula": "Ga59N63Sb16Sc21", "electron_barrier_eV": 0.86, "hole_barrier_eV": 2.29, "interface_energy_J_per_m2": 0.18, "rough_electron_barrier_at_the_opposite_face_eV": 0.05, "k_mesh": [4, 4, 1], "largest_force_eV_per_angstrom": 0.099, "relaxation_settled": true, "thickest_mixed_layer_angstrom": 0.5, "contact_atoms": 37, "contact_atoms_over_3.6_angstrom_from_the_semiconductors": 22, "structure_from_the_learned_potential": {"lattice_angstrom": [[-1.594, 8.284, 0.0], [-6.377, -5.523, 0.0], [1.321, 2.912, 37.609]], "species": ["Sb", "Sb", "Sb", "Sb", "Sc", "Sc", "Sc", "Sc", "N", "N", "N", "N", "N", "N", "N", "Sc", "Ga", "Ga", "Ga", "Ga", "Ga", "Ga", "N", "N", "N", "N", "N", "N", "N", "Ga", "Ga", "Ga", "Ga", "Ga", "Ga", "Ga", "N", "N", "N", "N", "N", "N", "N", "Ga", "Ga", "Ga", "Ga", "Ga", "Ga", "Ga", "N", "N", "N", "N", "N", "N", "N", "Ga", "Ga", "Ga", "Ga", "Ga", "Ga", "Ga", "N", "N", "N", "N", "N", "N", "N", "Ga", "Ga", "Ga", "Ga", "Ga", "Ga", "Ga", "N", "N", "N", "N", "N", "N", "N", "Ga", "Ga", "Ga", "Ga", "Ga", "Ga", "Ga", "N", "N", "N", "N", "N", "N", "N", "Ga", "Ga", "Ga", "Ga", "Ga", "Ga", "Ga", "N", "Ga", "Ga", "Ga", "N", "N", "N", "N", "N", "N", "Ga", "Ga", "Ga", "Ga", "Ga", "Ga", "Ga", "N", "N", "N", "N", "N", "N", "N", "Ga", "Sc", "Sc", "Sc", "Sc", "Sb", "Sb", "Sb", "Sb", "Sc", "Sc", "Sc", "Sc", "Sb", "Sb", "Sb", "Sb", "Sc", "Sc", "Sc", "Sc", "Sb", "Sb", "Sb", "Sb", "Sc", "Sc", "Sc", "Sc"], "cartesian_positions_angstrom": [[-1.255, 4.378, -14.224], [-0.459, 0.326, -14.225], [-3.642, -2.543, -14.099], [-4.675, 1.757, -14.071], [-2.916, -0.079, -12.938], [-3.081, 3.548, -12.194], [-1.453, 6.38, -12.191], [-6.39, 3.788, -12.182], [-3.086, 5.494, -10.867], [-3.082, 0.016, -10.841], [-7.866, 2.706, -10.81], [-4.748, 2.884, -10.789], [-4.839, -2.984, -10.773], [-6.504, 0.117, -10.758], [-1.709, 2.788, -10.726], [-4.834, -0.979, -10.269], [-1.557, -0.915, -10.093], [-6.512, -3.708, -10.089], [-3.217, 1.785, -10.028], [-4.746, 4.679, -10.001], [-6.285, 1.871, -9.97], [-1.558, 4.585, -9.955], [-1.579, -0.925, -8.158], [-6.409, -3.692, -8.143], [-4.788, -0.928, -8.143], [-3.207, 1.826, -8.107], [-4.76, 4.63, -8.092], [-6.349, 1.859, -8.068], [-1.587, 4.602, -8.055], [-4.805, -2.753, -7.476], [-3.202, -0.027, -7.47], [-0.0, 0.006, -7.457], [-1.605, 2.744, -7.44], [-6.345, -0.003, -7.436], [-3.174, 5.544, -7.428], [-4.764, 2.783, -7.425], [-4.788, -2.766, -5.531], [-6.372, 0.002, -5.506], [-3.184, -0.005, -5.529], [-4.776, 2.767, -5.502], [-0.001, 0.0, -5.523], [-1.596, 2.758, -5.511], [-3.187, 5.53, -5.504], [-6.375, -3.682, -4.86], [-1.591, 4.603, -4.859], [-4.778, -0.925, -4.864], [-6.376, 1.844, -4.859], [-1.592, -0.914, -4.856], [-3.186, 1.834, -4.858], [-4.786, 4.61, -4.858], [-6.377, -3.682, -2.917], [-1.594, 4.602, -2.917], [-4.783, -0.92, -2.917], [-6.377, 1.841, -2.917], [-1.594, -0.92, -2.917], [-3.188, 1.841, -2.917], [-4.783, 4.602, -2.917], [-4.783, -2.761, -2.277], [-6.377, 0.0, -2.277], [-3.188, 0.0, -2.277], [-4.783, 2.761, -2.277], [0.0, 0.0, -2.277], [-1.594, 2.761, -2.277], [-3.188, 5.522, -2.277], [-4.783, -2.761, -0.32], [-6.377, 0.0, -0.32], [-3.188, 0.0, -0.32], [-4.783, 2.761, -0.32], [0.0, 0.0, -0.32], [-1.594, 2.761, -0.32], [-3.188, 5.522, -0.32], [-6.377, -3.682, 0.32], [-1.594, 4.602, 0.32], [-4.783, -0.92, 0.32], [-6.377, 1.841, 0.32], [-1.594, -0.92, 0.32], [-3.188, 1.841, 0.32], [-4.783, 4.602, 0.32], [-6.377, -3.682, 2.277], [-1.594, 4.602, 2.277], [-4.783, -0.92, 2.277], [-6.377, 1.841, 2.277], [-1.594, -0.92, 2.277], [-3.188, 1.841, 2.277], [-4.783, 4.602, 2.277], [-4.783, -2.761, 2.917], [-6.377, 0.0, 2.917], [-3.188, 0.0, 2.917], [-4.783, 2.761, 2.917], [0.0, 0.0, 2.917], [-1.594, 2.761, 2.917], [-3.188, 5.522, 2.917], [-4.784, -2.764, 4.886], [-6.386, -0.007, 4.885], [-3.192, 0.001, 4.886], [-4.775, 2.756, 4.885], [-0.003, 0.01, 4.885], [-1.596, 2.761, 4.876], [-3.187, 5.522, 4.886], [-6.386, -3.67, 5.506], [-1.601, 4.589, 5.508], [-4.786, -0.922, 5.492], [-6.378, 1.84, 5.476], [-1.595, -0.918, 5.492], [-3.175, 1.841, 5.508], [-4.781, 4.6, 5.492], [-6.378, 1.839, 7.435], [-3.21, 0.001, 8.063], [-3.179, 5.537, 8.062], [-4.778, -2.78, 8.06], [-3.16, 1.838, 7.488], [-1.612, 4.574, 7.49], [-6.395, -3.657, 7.488], [-4.772, 4.594, 7.472], [-1.598, -0.906, 7.472], [-4.797, -0.93, 7.471], [-4.775, 2.733, 8.042], [-7.954, 2.782, 8.042], [-6.407, 0.004, 8.044], [-1.597, 2.76, 8.216], [-4.708, 4.516, 10.516], [-1.561, -0.807, 10.518], [-4.9, -0.95, 10.524], [-4.806, 2.731, 10.0], [-6.395, 0.031, 10.002], [-7.936, 2.756, 9.999], [-1.598, 2.759, 10.229], [-3.192, 5.604, 10.083], [-4.717, -2.804, 10.079], [-3.263, -0.042, 10.087], [-6.378, 1.84, 10.664], [-1.572, 4.667, 11.065], [-6.335, -3.741, 11.062], [-3.264, 1.83, 11.068], [-3.181, -1.837, 12.512], [-6.373, 1.845, 13.295], [-1.987, 0.472, 13.325], [-3.384, 4.248, 13.322], [-5.785, -1.96, 13.316], [-1.583, 2.77, 15.113], [-4.755, 0.136, 15.052], [-2.281, 6.799, 15.047], [-5.725, 4.111, 15.05], [-7.123, -0.477, 16.725], [-3.99, 2.35, 16.701], [-6.42, -4.631, 16.721], [-3.188, -1.837, 16.608], [-2.439, 0.454, 18.393], [-5.536, -2.328, 18.404], [-3.191, 4.626, 18.382], [-6.356, 1.855, 18.404], [-1.593, 2.761, 20.064], [-4.816, 0.001, 20.075], [-2.384, 6.91, 20.018], [-5.544, 4.131, 20.08], [-3.15, -1.788, 21.687], [-6.365, -4.642, 21.74], [-3.944, 2.27, 21.787], [-7.249, -0.442, 21.77]]}, "structure_relaxed_in_r2scan": {"lattice_angstrom": [[-1.594, 8.284, 0.0], [-6.377, -5.523, 0.0], [1.992, 2.745, 37.597]], "species": ["Sb", "Sb", "Sb", "Sb", "Sc", "Sc", "Sc", "Sc", "N", "N", "N", "N", "N", "N", "N", "Sc", "Ga", "Ga", "Ga", "Ga", "Ga", "Ga", "N", "N", "N", "N", "N", "N", "N", "Ga", "Ga", "Ga", "Ga", "Ga", "Ga", "Ga", "N", "N", "N", "N", "N", "N", "N", "Ga", "Ga", "Ga", "Ga", "Ga", "Ga", "Ga", "N", "N", "N", "N", "N", "N", "N", "Ga", "Ga", "Ga", "Ga", "Ga", "Ga", "Ga", "N", "N", "N", "N", "N", "N", "N", "Ga", "Ga", "Ga", "Ga", "Ga", "Ga", "Ga", "N", "N", "N", "N", "N", "N", "N", "Ga", "Ga", "Ga", "Ga", "Ga", "Ga", "Ga", "N", "N", "N", "N", "N", "N", "N", "Ga", "Ga", "Ga", "Ga", "Ga", "Ga", "Ga", "N", "Ga", "Ga", "Ga", "N", "N", "N", "N", "N", "N", "Ga", "Ga", "Ga", "Ga", "Ga", "Ga", "Ga", "N", "N", "N", "N", "N", "N", "N", "Ga", "Sc", "Sc", "Sc", "Sc", "Sb", "Sb", "Sb", "Sb", "Sc", "Sc", "Sc", "Sc", "Sb", "Sb", "Sb", "Sb", "Sc", "Sc", "Sc", "Sc", "Sb", "Sb", "Sb", "Sb", "Sc", "Sc", "Sc", "Sc"], "cartesian_positions_angstrom": [[-1.304, 4.316, -14.246], [-0.507, 0.288, -14.223], [-3.636, -2.62, -14.093], [-4.773, 1.683, -13.963], [-2.931, -0.147, -12.912], [-3.109, 3.636, -12.206], [-1.239, 6.382, -12.348], [-6.402, 3.795, -12.202], [-3.111, 5.479, -10.833], [-3.074, 0.01, -10.834], [-7.86, 2.714, -10.793], [-4.749, 2.878, -10.75], [-4.84, -2.981, -10.743], [-6.501, 0.12, -10.73], [-1.702, 2.804, -10.719], [-4.834, -0.979, -10.286], [-1.532, -0.941, -10.138], [-6.514, -3.704, -10.093], [-3.209, 1.793, -10.054], [-4.754, 4.67, -9.99], [-6.293, 1.884, -9.971], [-1.573, 4.602, -9.97], [-1.58, -0.926, -8.164], [-6.41, -3.692, -8.126], [-4.79, -0.93, -8.141], [-3.209, 1.825, -8.106], [-4.767, 4.625, -8.066], [-6.355, 1.856, -8.054], [-1.59, 4.604, -8.048], [-4.808, -2.756, -7.481], [-3.196, -0.028, -7.489], [-0.008, 0.002, -7.468], [-1.61, 2.746, -7.453], [-6.349, -0.005, -7.446], [-3.177, 5.546, -7.438], [-4.767, 2.776, -7.431], [-4.791, -2.764, -5.521], [-6.372, 0.0, -5.5], [-3.186, -0.007, -5.528], [-4.777, 2.765, -5.494], [-0.003, -0.001, -5.517], [-1.599, 2.757, -5.507], [-3.186, 5.531, -5.498], [-6.379, -3.683, -4.867], [-1.592, 4.601, -4.866], [-4.779, -0.924, -4.869], [-6.378, 1.842, -4.866], [-1.595, -0.915, -4.862], [-3.188, 1.832, -4.864], [-4.787, 4.609, -4.866], [-6.377, -3.682, -2.917], [-1.594, 4.602, -2.917], [-4.783, -0.92, -2.917], [-6.377, 1.841, -2.917], [-1.594, -0.92, -2.917], [-3.188, 1.841, -2.917], [-4.783, 4.602, -2.917], [-4.783, -2.761, -2.277], [-6.377, 0.0, -2.277], [-3.188, 0.0, -2.277], [-4.783, 2.761, -2.277], [0.0, 0.0, -2.277], [-1.594, 2.761, -2.277], [-3.188, 5.522, -2.277], [-4.783, -2.761, -0.32], [-6.377, 0.0, -0.32], [-3.188, 0.0, -0.32], [-4.783, 2.761, -0.32], [0.0, 0.0, -0.32], [-1.594, 2.761, -0.32], [-3.188, 5.522, -0.32], [-6.377, -3.682, 0.32], [-1.594, 4.602, 0.32], [-4.783, -0.92, 0.32], [-6.377, 1.841, 0.32], [-1.594, -0.92, 0.32], [-3.188, 1.841, 0.32], [-4.783, 4.602, 0.32], [-6.377, -3.682, 2.277], [-1.594, 4.602, 2.277], [-4.783, -0.92, 2.277], [-6.377, 1.841, 2.277], [-1.594, -0.92, 2.277], [-3.188, 1.841, 2.277], [-4.783, 4.602, 2.277], [-4.783, -2.761, 2.917], [-6.377, 0.0, 2.917], [-3.188, 0.0, 2.917], [-4.783, 2.761, 2.917], [0.0, 0.0, 2.917], [-1.594, 2.761, 2.917], [-3.188, 5.522, 2.917], [-4.781, -2.766, 4.866], [-6.384, -0.007, 4.869], [-3.18, 0.001, 4.865], [-4.773, 2.757, 4.864], [-0.002, -0.001, 4.867], [-1.596, 2.77, 4.865], [-3.178, 5.525, 4.871], [-6.39, -3.68, 5.501], [-1.599, 4.597, 5.542], [-4.778, -0.916, 5.49], [-6.373, 1.839, 5.491], [-1.593, -0.921, 5.522], [-3.174, 1.84, 5.515], [-4.769, 4.601, 5.496], [-6.362, 1.835, 7.431], [-3.207, 0.013, 8.113], [-3.204, 5.541, 8.145], [-4.785, -2.774, 8.013], [-3.162, 1.839, 7.463], [-1.608, 4.593, 7.519], [-6.4, -3.687, 7.444], [-4.759, 4.602, 7.438], [-1.595, -0.909, 7.486], [-4.776, -0.915, 7.429], [-4.762, 2.757, 8.067], [-7.936, 2.762, 8.078], [-6.363, -0.001, 8.082], [-1.591, 2.741, 8.201], [-4.861, 4.534, 10.698], [-1.547, -0.778, 10.605], [-4.781, -1.026, 10.613], [-4.761, 2.758, 9.976], [-6.285, 0.003, 10.019], [-7.874, 2.712, 10.021], [-1.593, 2.72, 10.176], [-3.227, 5.617, 10.14], [-4.786, -2.793, 9.899], [-3.226, 0.004, 10.084], [-6.286, 1.811, 10.686], [-1.554, 4.644, 10.902], [-6.28, -3.723, 10.983], [-3.267, 1.858, 11.115], [-2.567, -2.29, 12.727], [-5.789, 1.7, 13.284], [-1.627, 0.294, 13.29], [-2.493, 4.119, 13.605], [-5.26, -2.119, 13.284], [-0.888, 2.475, 15.178], [-4.201, -0.071, 15.029], [-1.67, 6.697, 15.071], [-5.038, 3.864, 15.101], [-6.514, -0.67, 16.759], [-3.347, 2.102, 16.738], [-5.741, -4.853, 16.808], [-2.582, -2.041, 16.635], [-1.807, 0.22, 18.399], [-4.915, -2.507, 18.405], [-2.555, 4.404, 18.392], [-5.712, 1.603, 18.429], [-0.963, 2.536, 20.075], [-4.163, -0.222, 20.124], [-1.754, 6.685, 20.052], [-4.912, 3.912, 20.084], [-2.522, -2.039, 21.678], [-5.714, -4.85, 21.719], [-3.314, 2.077, 21.763], [-6.614, -0.68, 21.736]]}}], "notes_on_the_results": {"notes": ["the search could add or remove atoms at the chemical potentials given, as if from a reservoir, and the interface energy includes what that gained; had the two crystals been their only source, with pure elements left over, the same cells would give 1.26 J/m², or less if those elements reacted in turn"]}, "run_times": ["structure search with the learned potential PET-MAD (159 atoms): 760 s on 16 vCPUs (AMD EPYC).", "r²SCAN relaxation in our DFT code (159 atoms): 932 s on 16 vCPUs (AMD EPYC).", "r²SCAN single point in our DFT code (159 atoms): 665 s on 16 vCPUs (AMD EPYC)."]}